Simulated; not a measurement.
{"series": "β-Hydride elimination from X in ZrX4, in the gas", "what_changes": "the ligand X", "about": "These values are gathered from the members' own records, and the series may have further members that aren't given here. A pair of members is compared in the methods that have both. The methods disagree on it if two put it in opposite orders, each by more than any stated margin, and it's otherwise too close to tell if one is within that margin. Signs are counted likewise. A percentage is null where the mean size is within the margin. Agreement between methods doesn't show that they're right.", "quantities": [{"quantity": "the reaction's enthalpy at 298 K, in kJ/mol", "methods_and_checks": ["Single points, in Gaussian bases, on PBE0-D3(BJ) structures, with shared vibrational and spin–orbit terms. CCSD(T) is in a triple-zeta basis, with MP2's correction to quadruple zeta. A member may never have been made. The check that follows covers only the members that are marked as within it. On 16 measured enthalpies of reductive elimination (of H2, CH4, SiH4 or a halogen, mostly from groups 13 and 14), ωB97M-V is off by a mean of 11 kJ/mol (3.7%), and passes the marks that were set beforehand."], "members": [{"member": "ZrEt4 (X = Et)", "ωB97M-V": 115.0, "PBE0-D3(BJ)": 127.8, "r²SCAN-D4": 122.5, "ωB97M(2)": 115.9, "CCSD(T)": 113.7}, {"member": "Zr(nPr)4 (X = nPr, propyl)", "ωB97M-V": 111.1, "PBE0-D3(BJ)": 120.5, "r²SCAN-D4": 114.4, "ωB97M(2)": 112.6, "CCSD(T)": 111.2}, {"member": "Zr(iPr)4 (X = iPr, isopropyl)", "ωB97M-V": 99.0, "PBE0-D3(BJ)": 110.4, "r²SCAN-D4": 103.1, "ωB97M(2)": 99.2, "CCSD(T)": 99.7}, {"member": "Zr(iBu)4 (X = iBu, isobutyl)", "ωB97M-V": 103.0, "PBE0-D3(BJ)": 106.4, "r²SCAN-D4": 101.9, "ωB97M(2)": 100.8}, {"member": "Zr(tBu)4 (X = tBu, tert-butyl)", "ωB97M-V": 88.0, "PBE0-D3(BJ)": 95.9, "r²SCAN-D4": 83.6, "ωB97M(2)": 87.2}, {"member": "Zr(vinyl)4 (X = vinyl, vinyl)", "ωB97M-V": 170.7, "PBE0-D3(BJ)": 186.6, "r²SCAN-D4": 186.3, "ωB97M(2)": 165.6, "CCSD(T)": 166.8}, {"member": "Zr(NHMe)4 (X = NHMe, methylamido)", "ωB97M-V": 198.6, "PBE0-D3(BJ)": 211.3, "r²SCAN-D4": 207.1, "ωB97M(2)": 201.3, "CCSD(T)": 197.5}, {"member": "Zr(NMe2)4 (X = NMe2, dimethylamido)", "ωB97M-V": 184.3, "PBE0-D3(BJ)": 198.2, "r²SCAN-D4": 191.7, "ωB97M(2)": 187.3, "CCSD(T)": 184.8}, {"member": "Zr(NEtMe)4 (X = NEtMe, ethylmethylamido)", "ωB97M-V": 161.1, "PBE0-D3(BJ)": 170.9, "r²SCAN-D4": 164.6, "ωB97M(2)": 164.1}, {"member": "Zr(NEt2)4 (X = NEt2, diethylamido)", "ωB97M-V": 160.9, "PBE0-D3(BJ)": 170.3, "r²SCAN-D4": 162.9, "ωB97M(2)": 163.1}, {"member": "Zr(NiPr2)4 (X = NiPr2, diisopropylamido)", "ωB97M-V": 136.9, "PBE0-D3(BJ)": 132.6, "r²SCAN-D4": 122.1, "ωB97M(2)": 133.7}, {"member": "Zr(OMe)4 (X = OMe, methoxo)", "ωB97M-V": 249.1, "PBE0-D3(BJ)": 259.3, "r²SCAN-D4": 259.0, "ωB97M(2)": 250.2, "CCSD(T)": 249.3}, {"member": "Zr(OEt)4 (X = OEt, ethoxo)", "ωB97M-V": 225.9, "PBE0-D3(BJ)": 233.2, "r²SCAN-D4": 231.1, "ωB97M(2)": 228.7, "CCSD(T)": 230.8}, {"member": "Zr(OiPr)4 (X = OiPr, isopropoxo)", "ωB97M-V": 212.3, "PBE0-D3(BJ)": 217.2, "r²SCAN-D4": 214.9, "ωB97M(2)": 216.6}], "agreement": {"margin": 4.0, "all methods": {"on_each_member's_sign": {"agree": 14, "disagree": 0}, "on_each_pair's_order": {"agree": 85, "disagree": 0, "too_close_to_tell": 6}}, "PBE0-D3(BJ) against ωB97M-V": {"on_each_member's_sign": {"agree": 14, "disagree": 0}, "on_each_pair's_order": {"agree": 88, "disagree": 0, "too_close_to_tell": 3}, "mean_difference": 8.91, "mean_absolute_difference_as_percent_of_the_mean_size": 6.0, "mean_absolute_difference_in_changes_between_members_as_percent_of_their_mean_size": 9.2}, "r²SCAN-D4 against ωB97M-V": {"on_each_member's_sign": {"agree": 14, "disagree": 0}, "on_each_pair's_order": {"agree": 87, "disagree": 0, "too_close_to_tell": 4}, "mean_difference": 3.52, "mean_absolute_difference_as_percent_of_the_mean_size": 4.1, "mean_absolute_difference_in_changes_between_members_as_percent_of_their_mean_size": 12.8}, "ωB97M(2) against ωB97M-V": {"on_each_member's_sign": {"agree": 14, "disagree": 0}, "on_each_pair's_order": {"agree": 86, "disagree": 0, "too_close_to_tell": 5}, "mean_difference": 0.743, "mean_absolute_difference_as_percent_of_the_mean_size": 1.5, "mean_absolute_difference_in_changes_between_members_as_percent_of_their_mean_size": 5.0}, "CCSD(T) against ωB97M-V": {"on_each_member's_sign": {"agree": 8, "disagree": 0}, "on_each_pair's_order": {"agree": 27, "disagree": 0, "too_close_to_tell": 1}, "mean_difference": 0.0125, "mean_absolute_difference_as_percent_of_the_mean_size": 0.9, "mean_absolute_difference_in_changes_between_members_as_percent_of_their_mean_size": 4.0}}}, {"quantity": "the saddle point's enthalpy over the separate reactants at 298 K, in kJ/mol", "methods_and_checks": ["Single points, in Gaussian bases, on PBE0-D3(BJ) structures, with shared vibrational and spin–orbit terms. CCSD(T) is in a triple-zeta basis, with MP2's correction to quadruple zeta. A member may never have been made. The check that follows covers only the members that are marked as within it. A check on 9 measured activation energies (of β-hydride elimination from alkyls of B, Al and Ga, and of the decay of SiH4, Si2H6 and GeH4) missed its marks, as only 5 gave a saddle in PBE0. With ωB97M-V added for such saddles, 9 of the same cases give one, and ωB97M-V is off by a mean of 10 kJ/mol (6.3%), and most on Si2H6, whose saddle lies under its products. Its changes between like molecules are 83% off, and too few are clear for a verdict."], "members": [{"member": "ZrEt4 (X = Et)", "note": "PBE0-D3(BJ) gave no saddle here that could be followed down to both sides, so for this barrier the structures and vibrations of the saddle and the reactants are ωB97M-V's. In enthalpy the saddle lies below the separate products, so parting those takes more than this barrier.", "ωB97M-V": 88.9, "PBE0-D3(BJ)": 102.1, "r²SCAN-D4": 92.8, "ωB97M(2)": 89.6, "CCSD(T)": 89.7}, {"member": "Zr(nPr)4 (X = nPr, propyl)", "note": "PBE0-D3(BJ) gave no saddle here that could be followed down to both sides, so for this barrier the structures and vibrations of the saddle and the reactants are ωB97M-V's. In enthalpy the saddle lies below the separate products, so parting those takes more than this barrier.", "ωB97M-V": 87.2, "PBE0-D3(BJ)": 93.9, "r²SCAN-D4": 87.7, "ωB97M(2)": 87.4, "CCSD(T)": 87.4}, {"member": "Zr(iPr)4 (X = iPr, isopropyl)", "note": "PBE0-D3(BJ) gave no saddle here that could be followed down to both sides, so for this barrier the structures and vibrations of the saddle and the reactants are ωB97M-V's. In enthalpy the saddle lies below the separate products, so parting those takes more than this barrier.", "ωB97M-V": 97.2, "PBE0-D3(BJ)": 105.6, "r²SCAN-D4": 96.9, "ωB97M(2)": 98.3, "CCSD(T)": 99.1}, {"member": "Zr(iBu)4 (X = iBu, isobutyl)", "note": "In enthalpy the saddle lies below the separate products, so parting those takes more than this barrier.", "ωB97M-V": 93.6, "PBE0-D3(BJ)": 99.0, "r²SCAN-D4": 92.2, "ωB97M(2)": 95.8}, {"member": "Zr(tBu)4 (X = tBu, tert-butyl)", "ωB97M-V": 137.7, "PBE0-D3(BJ)": 144.4, "r²SCAN-D4": 136.4, "ωB97M(2)": 139.0}, {"member": "Zr(vinyl)4 (X = vinyl, vinyl)", "note": "PBE0-D3(BJ) gave no saddle here that could be followed down to both sides, so for this barrier the structures and vibrations of the saddle and the reactants are ωB97M-V's. In enthalpy the saddle lies below the separate products, so parting those takes more than this barrier.", "ωB97M-V": 152.9, "PBE0-D3(BJ)": 164.0, "r²SCAN-D4": 160.7, "ωB97M(2)": 152.2, "CCSD(T)": 153.4}, {"member": "Zr(NHMe)4 (X = NHMe, methylamido)", "note": "PBE0-D3(BJ) gave no saddle here that could be followed down to both sides, so for this barrier the structures and vibrations of the saddle and the reactants are ωB97M-V's. In enthalpy the saddle lies below the separate products, so parting those takes more than this barrier.", "ωB97M-V": 165.5, "PBE0-D3(BJ)": 170.2, "r²SCAN-D4": 158.4, "ωB97M(2)": 167.3, "CCSD(T)": 165.1}, {"member": "Zr(NMe2)4 (X = NMe2, dimethylamido)", "note": "In enthalpy the saddle lies below the separate products, so parting those takes more than this barrier.", "ωB97M-V": 165.4, "PBE0-D3(BJ)": 176.5, "r²SCAN-D4": 167.8, "ωB97M(2)": 168.4, "CCSD(T)": 165.2}, {"member": "Zr(NEtMe)4 (X = NEtMe, ethylmethylamido)", "note": "In enthalpy the saddle lies below the separate products, so parting those takes more than this barrier.", "ωB97M-V": 151.3, "PBE0-D3(BJ)": 158.8, "r²SCAN-D4": 150.7, "ωB97M(2)": 153.2}, {"member": "Zr(NEt2)4 (X = NEt2, diethylamido)", "note": "In enthalpy the saddle lies below the separate products, so parting those takes more than this barrier.", "ωB97M-V": 157.5, "PBE0-D3(BJ)": 165.3, "r²SCAN-D4": 155.2, "ωB97M(2)": 161.4}, {"member": "Zr(OMe)4 (X = OMe, methoxo)", "note": "In enthalpy the saddle lies below the separate products, so parting those takes more than this barrier.", "ωB97M-V": 228.1, "PBE0-D3(BJ)": 240.2, "r²SCAN-D4": 232.8, "ωB97M(2)": 230.6, "CCSD(T)": 229.9}, {"member": "Zr(OiPr)4 (X = OiPr, isopropoxo)", "note": "PBE0-D3(BJ) gave no saddle here that could be followed down to both sides, so for this barrier the structures and vibrations of the saddle and the reactants are ωB97M-V's. In enthalpy the saddle lies below the separate products, so parting those takes more than this barrier.", "ωB97M-V": 178.8, "PBE0-D3(BJ)": 185.3, "r²SCAN-D4": 175.0, "ωB97M(2)": 185.8}], "agreement": {"margin": 4.0, "all methods": {"on_each_member's_sign": {"agree": 12, "disagree": 0}, "on_each_pair's_order": {"agree": 57, "disagree": 1, "too_close_to_tell": 8}}, "PBE0-D3(BJ) against ωB97M-V": {"on_each_member's_sign": {"agree": 12, "disagree": 0}, "on_each_pair's_order": {"agree": 59, "disagree": 0, "too_close_to_tell": 7}, "mean_difference": 8.43, "mean_absolute_difference_as_percent_of_the_mean_size": 5.9, "mean_absolute_difference_in_changes_between_members_as_percent_of_their_mean_size": 6.5}, "r²SCAN-D4 against ωB97M-V": {"on_each_member's_sign": {"agree": 12, "disagree": 0}, "on_each_pair's_order": {"agree": 58, "disagree": 1, "too_close_to_tell": 7}, "mean_difference": 0.208, "mean_absolute_difference_as_percent_of_the_mean_size": 2.1, "mean_absolute_difference_in_changes_between_members_as_percent_of_their_mean_size": 9.5}, "ωB97M(2) against ωB97M-V": {"on_each_member's_sign": {"agree": 12, "disagree": 0}, "on_each_pair's_order": {"agree": 62, "disagree": 0, "too_close_to_tell": 4}, "mean_difference": 2.07, "mean_absolute_difference_as_percent_of_the_mean_size": 1.5, "mean_absolute_difference_in_changes_between_members_as_percent_of_their_mean_size": 4.4}, "CCSD(T) against ωB97M-V": {"on_each_member's_sign": {"agree": 7, "disagree": 0}, "on_each_pair's_order": {"agree": 19, "disagree": 0, "too_close_to_tell": 2}, "mean_difference": 0.657, "mean_absolute_difference_as_percent_of_the_mean_size": 0.6, "mean_absolute_difference_in_changes_between_members_as_percent_of_their_mean_size": 1.8}}}]}